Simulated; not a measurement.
{"formula": "NdB6", "space_group": "Pm-3m", "property": "the elastic constants, and the bulk, shear and Young's moduli", "method": {"name": "small strains, starting from the crystal as relaxed in vdW-DF2", "program": "VASP 6.6.1", "run_in": "vdW-DF2", "as_run": ["VASP strained the relaxed crystal, in vdW-DF2."], "in_general": "The cell is strained slightly along each independent direction, its atoms are relaxed, and the elastic constants are read from the stresses, in the ground state's own method and magnetic order. The moduli are Hill's means for a dense polycrystal at 0 K. They say how a perfect crystal gives at first, and nothing of when it yields or breaks. Our DFT code, VASP or ABINIT gives the forces and stresses, and our own scripts fit the constants to them. Outside our DFT code they also relax the atoms, and they correct VASP's stress for its cutoff.", "caveats": ["Our PAW files hold the 4f electrons of Nd in the core, as those of a trivalent ion, so its 4f moments and levels are left out unless a method treats that shell by name."]}, "notes": ["VASP strained the relaxed crystal, in vdW-DF2."], "values": {"bulk_modulus_in_GPa": 166, "shear_modulus_in_GPa": 107, "Young's_modulus_in_GPa": 265}, "structure": {"cell": {"a": 4.168}, "sites": [["Nd", "1a", 0, 0, 0], ["B", "6f", 0.2001, 0.5, 0.5]], "relaxed_in": "vdW-DF2", "starting_structure": "a measured one from the Crystallography Open Database"}, "notes_on_the_results": {"notes": ["Elastic constants in GPa (atoms relaxed under strains of about 2%): C₁₁ = 431, C₁₂ = 33.9, C₄₄ = 69.1.", "A polycrystal, by Hill's mean: bulk modulus 166 GPa, shear modulus 107 GPa, Young's modulus 265 GPa, Poisson's ratio 0.23."]}, "run_times": {"this_calculation": ["The learned potential PET-OMat, finite-difference Hessian to precondition DFT's relaxation, 2 runs (7 atoms): 11 to 12 s each on 4 vCPUs (AMD EPYC).", "VASP, vdW-DF2 relaxation in a fixed cell for the elastic constants, 2 runs (7 atoms, 16×16×16 k-mesh): 3.4 min (3 steps) and 4.5 min (4 steps) on 16 vCPUs.", "Together these used 2.1 vCPU-hours."]}}